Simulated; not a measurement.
{"fragment": "Co(CO)", "formula": "CoCO", "face": "CoSi₂(110)", "about": "Part of a network of reactions for the thermal atomic layer deposition of CoSi2 on itself. The slab was cut from the crystal at rev-vdW-DF2's lattice (a = 5.349 Å), and is 7.6 Å thick, with its lowest 60% of atoms held and Co and Si outermost. In rev-vdW-DF2 its surface energy is 16% above that of the lowest face that was tried, (111), at chemical potentials midway between those of the film's equilibria with its two neighbouring solids. In rev-vdW-DF2's tests of this slab with Cl, CO and an adatom, a finer k-mesh than the energies' moved an energy of adsorption by up to 0.03 eV (1.8%), a wider cell (where the site was the same) by 0.02 eV (1.3%), and more held layers by 0.03 eV (1.8%), where the percentages are of those energies' mean size.", "method": "Plane-wave PAW DFT. rev-vdW-DF2 made the structures and vibrations, from starts that learned potentials proposed, and r²SCAN+rVV10, optB88-vdW and RPBE are single points on those structures. optB88-vdW is close kin to rev-vdW-DF2, so their agreement shows little, and RPBE has no dispersion, so it binds large fragments too weakly. A star marks what is adsorbed. Each fragment is alone in its cell on a clean face, where a film that grows is crowded and rough. Energies are electronic, with no zero-point energy unless they say so. The slab is Co30Si60, with its lowest 54 atoms held, in a cell of 1.21 nm² by 25 Å, with a dipole correction. Its k-mesh is 2×2 shifted for structures and 3×3 shifted for energies, which are extrapolated from a Gaussian smearing of 0.2 eV. Each energy had a search for lower electronic states. rev-vdW-DF2's also tested for a magnet, and the other methods have spin only where it found one. Free molecules and solids were relaxed in rev-vdW-DF2 too, in cells and meshes of their own, and each method has one cutoff for them and the slab. Atoms count as bonded within 1.22 times the sum of their covalent radii plus 0.1 Å, and hollows of different stacking aren't told apart. Wavenumbers are with the slab held still, so by the reduced mass the stretch of a bond to one of its atoms is too low, by up to about half where that atom is much the lighter.", "search": "The learned potential PET-MAD relaxed 112 starts, which were made by docking it at random sites. It then tried 64 changes to the lowest. Another learned potential relaxed 144 more starts. DFT relaxed 3 of the proposed structures.", "known_errors": ["Against 9 binding energies of H, O and small molecules on Ru, Rh and Ir, derived from measurements, the mean absolute error was 0.33 eV (29% of the mean size) in rev-vdW-DF2, 0.49 (43%) in r²SCAN+rVV10, 0.33 (29%) in optB88-vdW and 0.29 (25%) in RPBE. In rev-vdW-DF2, all of them were too strong. RPBE's error is mostly that of NH₃ and two alkanes, which it binds too weakly or not at all. In rev-vdW-DF2, 7 differences between them of over 0.2 eV (0.61 on average) were 25% off, and 100% had the right sign. So rev-vdW-DF2 missed our pass mark (0.2 eV and 25%, with differences under 50% off and 85% right in sign). Trends between faces are barely tested. No measured case had a halogen, a precursor or a large ligand, or was on Mo or a compound.", "In all 26 whole reactions that were checked against tabulated enthalpies (of metal halides, carbonyls and RuO₄), all four methods put the way from the gaseous precursor to the film too far uphill, by a mean 1.6 to 1.9 eV a molecule (47% to 57% of the mean size). Their spread doesn't show this error, and how it's shared among the steps is unknown.", "A random 75 early fragments were searched again, about three times as hard and from another seed. In rev-vdW-DF2 that found a state over 0.1 eV lower (3% of a mean formation energy) in 6 of them, by at most 0.8 eV. The larger ones among them had had about 50 to 65 starts on PET-MAD, where later ones have 112."], "first_starts_that_became_something_else_on_PET-MAD": {"Co* + CO*": 2}, "formation_energy_eV": {"reaction": "Co(solid) + CH4(g) + H2O(g) → Co(CO)* + 3 H2(g)", "rev-vdW-DF2": 0.03, "r²SCAN+rVV10": 0.25, "optB88-vdW": 0.08, "RPBE": 0.3, "range": "0.27 eV, 164% of their mean size (0.22 eV without RPBE)", "signs": "too near zero to tell"}, "in_rev-vdW-DF2": {"bonded": "Co to 4 Co and 6 Si", "bonds_to_the_slab_Å": {"Co1–Si(s)": [2.44, 2.44, 2.44, 2.44, 2.56, 2.56], "Co1–Co(s)": [2.67, 2.67, 2.72, 2.72]}, "own_bonds_Å": {"Co1–C2": 1.75, "C2–O3": 1.15}, "bader_charge_e": -0.18, "bader_charges_e": {"Co1": 0.02, "C2": 0.91, "O3": -1.1}, "work_function_eV": {"clean": 5.09, "with_it": 5.17}, "d_band_centre_of_the_bonded_atoms_when_clean_eV": -1.32, "largest_move_of_a_slab_atom_Å": 0.14, "wavenumbers_cm-1": "59 65 142 146 199 436 449 526 2007", "structure_Å": "Co1 0.00 0.00 0.20; C2 0.00 0.00 1.94; O3 0.00 -0.01 3.10; Co(s) -0.61 1.73 -1.82; Co(s) 0.61 -1.73 -1.82; Si(s) 1.32 0.46 -1.94; Si(s) -1.32 -0.46 -1.94; Co(s) -2.51 -0.88 -0.03; Co(s) 2.51 0.88 -0.03; Si(s) -2.02 1.35 -0.03; Si(s) -0.73 -2.31 -0.04; Si(s) 0.73 2.31 -0.03; Si(s) 2.02 -1.35 -0.03"}, "run_times": ["a search for a fragment's poses with the learned potential PET-MAD (93 atoms): 888 s on 16 vCPUs (Intel Xeon).", "relaxations with a learned potential, and not DFT (93 atoms): 25 s on one shared H100.", "rev-vdW-DF2 relaxation of a slab, 4 runs (90 to 93 atoms): 25 to 569 s each on 16 vCPUs (AMD EPYC, Intel Xeon).", "rev-vdW-DF2 single point on a slab, with a search for lower electronic states, 3 runs (90 to 93 atoms): 59 to 470 s each on 16 vCPUs (AMD EPYC, Intel Xeon).", "r²SCAN+rVV10 single point on a slab, with a search for lower electronic states, 2 runs (90 to 93 atoms): 132 to 227 s each on 16 vCPUs (AMD EPYC, Intel Xeon).", "optB88-vdW single point on a slab, with a search for lower electronic states, 2 runs (90 to 93 atoms): 71 to 154 s each on 16 vCPUs (AMD EPYC, Intel Xeon).", "RPBE single point on a slab, with a search for lower electronic states, 2 runs (90 to 93 atoms): 29 to 38 s each on 16 vCPUs (AMD EPYC).", "rev-vdW-DF2 force constants of an adsorbate by finite differences in the DFT code (93 atoms): 549 s on 16 vCPUs (Intel Xeon)."]}